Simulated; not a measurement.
{"material": "amorphous Ti₀.₉Hf₀.₁O₂ on monolayer MoS₂", "family": "amorphous insulators on monolayer channels", "design": {"channel": "MoS2", "host": "Ti", "guest": "Hf", "share": 0.1, "nitrogen": 0}, "what": "one periodic stack of amorphous Ti₀.₉Hf₀.₁O₂ and monolayer MoS₂, with two interfaces", "formula": "Hf4Mo12Ti34H8O80S24", "method": "A stack is periodic, with one perfect trigonal prismatic sheet of 12 formula units between the two faces of a film of the insulator. The film was melted and quenched alone by the learned potential PET-MAD, with every mass set to 25 u, and four hydrogens on each face, which extra anions balance (two H₂O in an oxide). Restraints kept it within 21 Å, the anions apart, and each hydrogen on an anion near its face. That potential, with D3's dispersion, laid the sheet on the film and set the stack's height. Then r²SCAN+rVV10 relaxed its atoms for up to about eight steps at Γ, and r²SCAN at one other k-point lined up the sheet and the film's middle by the potentials at their atoms. The insulator's edges are medians over 6 cells of the glass alone, which PET-MAD quenched and r²SCAN relaxed. They are from PBE0 with 1/ε∞ of exact exchange, in one snapshot of PET-MAD's zero-point and 300 K vibrations. The sheet is cut from the 2H crystal, as r²SCAN+rVV10 relaxes that. Its edges are the free sheet's in HSE06, each moved as spin–orbit coupling moves r²SCAN's. The code is our DFT code, but for the crystal, the spin–orbit shifts and the glass's ε∞, which are VASP's.", "check_against_measurements": {"summary": "This method failed its check, against 20 barriers for holes by photoemission on MoS₂ and WS₂ of one or more layers. A change of insulator was 1.31 eV off (root mean square), where 0.5 was allowed and predicting no change gives 1.28. The values were 1.0 eV off, and the worst, one each of TiO₂ and ZnO, 2.5 eV. Three changes of channel on silica were 0.95 eV off, against 0.57. Six conduction edges by internal photoemission were from 0.4 eV too low to 1.4 eV too high. These figures are from before hydrogen was tethered to the anions in the melt. The channel's gap, which the barrier for electrons subtracts, is unchecked, as are the density, the permittivity and the bonds.", "properties": {}}, "caveats": ["The barriers rest on the dipoles of the film's faces, which the potential and the assumed amount of hydrogen set, and the standard errors leave that out. The potential feels no long-range field, and nothing keeps a film unpolarised. So a stack's barriers are for the film's middle, between faces whose own can differ by 2 eV. An insulator that is grown on a sheet may meet it quite differently, and its screening of the sheet's gap isn't included.", "A stack has a gap if r²SCAN gives it over 0.3 eV at its one k-point. The others are averaged in, and the mean is unsound if they are the majority.", "By our own rule, a cell is partly crystallised if its cations' strongest Bragg peak is over half a perfect crystal's. Glassy ones have 0.15 to 0.4 of it, and some lie between.", "The hybrid's gaps of these glasses can miss those of real films by about 2 eV either way. Silica's is 9.9 eV against a measured 8.9 (Afanas'ev and Stesmans, 2000).", "The quick quench leaves defects in some films, such as molecules of water, or silicon with under four anions."], "against_photoemission": "This very pair wasn't compared. In the check's TiO₂ on monolayer MoS₂, the barrier for holes is within 0.1 eV of one group's measured value. In the check's TiO₂ on multilayer MoS₂, the barrier for holes is 2.49 eV above one group's measured value. Those two groups' measurements conflict by about 2.5 eV, once the calculated change with thickness is allowed for. This design may miss by another amount.", "this_stack": {"electron_barrier_ev": 0.126, "hole_barrier_ev": 2.457, "r2scan_gap_at_one_k_point_ev": 1.357}, "mean_of_all_stacks": {"electron_barrier_ev": 0.544, "hole_barrier_ev": 2.038, "percent_with_a_gap": 100.0}, "partly_crystallised": false, "strongest_bragg_peak_of_the_cations": 0.267, "closest_pair_across_without_hydrogen": {"atoms": "S–O", "angstrom": 2.96}, "hydrogens_on_no_anion": 0, "oxygens_with_two_or_more_hydrogens": 0, "quench_ps": 15.3, "structure_from_learned_potential": {"lattice_angstrom": [[11.0, 0.0, 0.0], [-5.5, 9.526, 0.0], [0.0, 0.0, 23.98]], "sites_fractional": [["Mo", 0.1773, 0.6884, 0.0656], ["S", 0.8434, 0.3533, 0.0011], ["S", 0.8436, 0.3539, 0.1304], ["Mo", 0.3437, 0.0201, 0.0652], ["S", 0.0105, 0.689, 0.0014], ["S", 0.0105, 0.6877, 0.1307], ["Mo", 0.1773, 0.1867, 0.0651], ["S", 0.8451, 0.855, 0.0005], ["S", 0.8427, 0.8541, 0.1301], ["Mo", 0.3456, 0.5217, 0.0649], ["S", 0.0106, 0.1877, 0.0007], ["S", 0.0108, 0.1873, 0.1301], ["Mo", 0.5108, 0.8556, 0.0641], ["S", 0.1781, 0.521, 0.0015], ["S", 0.1785, 0.5212, 0.1302], ["Mo", 0.5109, 0.3535, 0.0648], ["S", 0.1768, 0.0196, 0.0006], ["S", 0.1784, 0.0215, 0.1304], ["Mo", 0.6774, 0.6886, 0.0647], ["S", 0.3442, 0.3538, 0.0], ["S", 0.3448, 0.3546, 0.1291], ["Mo", 0.8435, 0.0207, 0.0652], ["S", 0.511, 0.6884, 0.9994], ["S", 0.5115, 0.6912, 0.1286], ["Mo", 0.677, 0.1867, 0.0655], ["S", 0.3423, 0.8538, 0.0001], ["S", 0.3449, 0.8548, 0.13], ["Mo", 0.8444, 0.521, 0.0655], ["S", 0.5107, 0.1863, 0.0004], ["S", 0.5103, 0.1874, 0.13], ["Mo", 0.0106, 0.8546, 0.066], ["S", 0.6783, 0.521, 0.0003], ["S", 0.6765, 0.5213, 0.1298], ["Mo", 0.0102, 0.3535, 0.0657], ["S", 0.6782, 0.0221, 1.0], ["S", 0.6766, 0.0204, 0.1298], ["O", 0.5799, 0.1141, 0.5758], ["O", 0.2676, 0.8765, 0.5308], ["O", 0.449, 0.5383, 0.34], ["Ti", 0.7839, 0.9774, 0.4865], ["O", 0.8109, 0.09, 0.7774], ["Ti", 0.7864, 0.9293, 0.749], ["O", 0.3738, 0.2928, 0.6571], ["Ti", 0.8623, 0.6401, 0.4097], ["Ti", 0.1092, 0.5632, 0.3304], ["O", 0.0476, 0.918, 0.6593], ["O", 0.5374, 0.3484, 0.5686], ["Ti", 0.9802, 0.4517, 0.4974], ["O", 0.0087, 0.0773, 0.3666], ["O", 0.2552, 0.7017, 0.6233], ["O", 0.4586, 0.6138, 0.4349], ["Ti", 0.7303, 0.6465, 0.6605], ["Ti", 0.1998, 0.439, 0.793], ["Hf", 0.4908, 0.1992, 0.629], ["Ti", 0.8174, 0.3468, 0.3647], ["Ti", 0.4038, 0.4189, 0.7159], ["O", 0.0152, 0.984, 0.5481], ["O", 0.9606, 0.1151, 0.4643], ["Ti", 0.941, 0.9828, 0.6251], ["Ti", 0.3281, 0.6339, 0.5674], ["O", 0.4194, 0.2844, 0.3796], ["Ti", 0.884, 0.7573, 0.5317], ["O", 0.4545, 0.035, 0.3645], ["O", 0.4972, 0.1717, 0.4676], ["Hf", 0.9564, 0.4964, 0.823], ["O", 0.4926, 0.8284, 0.3512], ["O", 0.7293, 0.3795, 0.841], ["O", 0.0286, 0.3478, 0.8239], ["O", 0.2582, 0.4629, 0.6123], ["O", 0.6971, 0.7772, 0.3022], ["O", 0.0461, 0.4605, 0.6747], ["O", 0.8109, 0.0464, 0.5623], ["O", 0.7359, 0.1531, 0.3789], ["O", 0.2072, 0.9355, 0.7821], ["O", 0.206, 0.752, 0.3011], ["O", 0.3407, 0.5673, 0.7271], ["Ti", 0.1285, 0.1437, 0.5025], ["O", 0.4073, 0.8491, 0.8351], ["Ti", 0.0625, 0.3378, 0.6226], ["O", 0.9434, 0.7799, 0.3549], ["O", 0.8056, 0.7728, 0.6034], ["O", 0.7361, 0.4183, 0.4212], ["O", 0.6983, 0.8985, 0.4129], ["Ti", 0.5958, 0.9926, 0.4034], ["O", 0.9366, 0.5488, 0.3533], ["O", 0.0502, 0.1768, 0.6387], ["O", 0.9977, 0.0229, 0.2583], ["O", 0.5392, 0.5513, 0.6568], ["O", 0.2011, 0.516, 0.2763], ["O", 0.107, 0.7333, 0.6939], ["O", 0.2569, 0.2721, 0.2512], ["Ti", 0.6277, 0.3099, 0.7689], ["Ti", 0.2161, 0.6427, 0.7018], ["Ti", 0.372, 0.9459, 0.7833], ["O", 0.6138, 0.7983, 0.7794], ["O", 0.467, 0.555, 0.2303], ["O", 0.97, 0.9685, 0.7773], ["O", 0.4128, 0.8671, 0.4519], ["O", 0.9529, 0.6666, 0.8002], ["O", 0.7461, 0.5801, 0.5052], ["O", 0.9576, 0.3493, 0.4403], ["O", 0.0046, 0.7197, 0.5658], ["Ti", 0.8439, 0.3991, 0.6781], ["O", 0.3342, 0.0126, 0.6356], ["Ti", 0.7754, 0.1898, 0.5632], ["Ti", 0.4317, 0.7227, 0.7919], ["O", 0.6598, 0.0495, 0.4838], ["Ti", 0.3706, 0.4177, 0.4064], ["O", 0.8038, 0.9614, 0.6751], ["Ti", 0.6252, 0.356, 0.486], ["Ti", 0.0449, 0.2546, 0.3972], ["O", 0.712, 0.3225, 0.3036], ["O", 0.6956, 0.6489, 0.4064], ["Ti", 0.0559, 0.9341, 0.3924], ["Ti", 0.5932, 0.7242, 0.3643], ["O", 0.5065, 0.134, 0.7849], ["Ti", 0.5895, 0.617, 0.4821], ["O", 0.2625, 0.2608, 0.5507], ["Ti", 0.3206, 0.8322, 0.3566], ["O", 0.1974, 0.5945, 0.5126], ["O", 0.7256, 0.7987, 0.5077], ["O", 0.8103, 0.5334, 0.6537], ["O", 0.8356, 0.2546, 0.6331], ["O", 0.6326, 0.2696, 0.6886], ["O", 0.8035, 0.7447, 0.7237], ["Ti", 0.4681, 0.9565, 0.5226], ["Hf", 0.1641, 0.8347, 0.6181], ["O", 0.7879, 0.3528, 0.523], ["O", 0.2033, 0.0808, 0.452], ["Hf", 0.017, 0.8162, 0.7468], ["O", 0.1427, 0.5808, 0.7741], ["Ti", 0.1459, 0.1429, 0.3026], ["Ti", 0.3674, 0.1165, 0.405], ["O", 0.0113, 0.5403, 0.9011], ["O", 0.2035, 0.8722, 0.4103], ["O", 0.0086, 0.6208, 0.4618], ["O", 0.952, 0.818, 0.4555], ["O", 0.2092, 0.3224, 0.3483], ["O", 0.4956, 0.419, 0.4673], ["O", 0.5386, 0.4106, 0.7573], ["O", 0.3729, 0.8164, 0.7317], ["Ti", 0.3228, 0.4529, 0.2782], ["O", 0.4749, 0.8183, 0.5567], ["Ti", 0.405, 0.4047, 0.5879], ["O", 0.1993, 0.3283, 0.4486], ["O", 0.9921, 0.3517, 0.3426], ["O", 0.8301, 0.3854, 0.7527], ["O", 0.2195, 0.6467, 0.3919], ["O", 0.4646, 0.5729, 0.5473], ["O", 0.0007, 0.332, 0.5508], ["O", 0.2451, 0.3159, 0.7576], ["O", 0.213, 0.0425, 0.3398], ["Ti", 0.2044, 0.7536, 0.4676], ["O", 0.3466, 0.5612, 0.8357], ["H", 0.7933, 0.8447, 0.2923], ["H", 0.5546, 0.6342, 0.2428], ["H", 0.9976, 0.045, 0.2194], ["H", 0.6302, 0.2317, 0.2976], ["H", 0.0409, 0.063, 0.7866], ["H", 0.058, 0.4967, 0.9188], ["H", 0.8822, 0.1788, 0.7939], ["H", 0.6867, 0.3774, 0.8762]]}, "structure_after_r2scan": {"lattice_angstrom": [[11.0, 0.0, 0.0], [-5.5, 9.526, 0.0], [0.0, 0.0, 23.98]], "sites_fractional": [["Mo", 0.2079, 0.7342, 0.0643], ["S", 0.8736, 0.3995, 0.9995], ["S", 0.8747, 0.4005, 0.1296], ["Mo", 0.3745, 0.067, 0.0638], ["S", 0.0411, 0.7341, 0.9992], ["S", 0.0414, 0.7341, 0.1295], ["Mo", 0.2079, 0.2335, 0.0633], ["S", 0.8751, 0.9007, 0.9986], ["S", 0.8741, 0.9002, 0.1287], ["Mo", 0.3757, 0.5671, 0.0637], ["S", 0.0408, 0.2342, 0.9986], ["S", 0.0417, 0.2333, 0.1291], ["Mo", 0.5413, 0.9006, 0.0634], ["S", 0.2087, 0.5671, 0.9998], ["S", 0.2091, 0.5673, 0.1292], ["Mo", 0.5412, 0.4003, 0.0636], ["S", 0.2077, 0.0664, 0.9985], ["S", 0.2082, 0.0676, 0.1289], ["Mo", 0.7078, 0.7337, 0.0635], ["S", 0.375, 0.4004, 0.9982], ["S", 0.3739, 0.3991, 0.1281], ["Mo", 0.8745, 0.0673, 0.0637], ["S", 0.5415, 0.7339, 0.9982], ["S", 0.5419, 0.7349, 0.1283], ["Mo", 0.7079, 0.2335, 0.0644], ["S", 0.3738, 0.9001, 0.9986], ["S", 0.3752, 0.9009, 0.129], ["Mo", 0.8748, 0.5672, 0.0643], ["S", 0.5419, 0.2337, 0.9987], ["S", 0.5407, 0.2337, 0.1291], ["Mo", 0.0415, 0.9003, 0.064], ["S", 0.7086, 0.5669, 0.9986], ["S", 0.7072, 0.5672, 0.129], ["Mo", 0.041, 0.4002, 0.0643], ["S", 0.7082, 0.0678, 0.9986], ["S", 0.7077, 0.0663, 0.1291], ["O", 0.5715, 0.1021, 0.5764], ["O", 0.2583, 0.864, 0.5312], ["O", 0.4415, 0.5263, 0.3407], ["Ti", 0.7746, 0.9621, 0.4868], ["O", 0.8023, 0.0738, 0.7776], ["Ti", 0.7736, 0.9115, 0.7493], ["O", 0.3647, 0.2787, 0.6571], ["Ti", 0.8515, 0.6254, 0.4101], ["Ti", 0.0988, 0.5496, 0.3282], ["O", 0.0353, 0.9024, 0.659], ["O", 0.5277, 0.3341, 0.5691], ["Ti", 0.9722, 0.4391, 0.4974], ["O", 0.0042, 0.0658, 0.3665], ["O", 0.2461, 0.688, 0.624], ["O", 0.4488, 0.602, 0.4355], ["Ti", 0.7191, 0.6322, 0.6607], ["Ti", 0.1852, 0.4224, 0.7925], ["Hf", 0.4822, 0.1857, 0.6298], ["Ti", 0.807, 0.332, 0.3644], ["Ti", 0.3948, 0.4042, 0.7164], ["O", 0.0044, 0.9668, 0.5472], ["O", 0.9502, 0.1015, 0.4641], ["Ti", 0.9274, 0.9676, 0.6251], ["Ti", 0.3198, 0.62, 0.5684], ["O", 0.4058, 0.2694, 0.3801], ["Ti", 0.8764, 0.7425, 0.5317], ["O", 0.444, 0.0188, 0.3661], ["O", 0.4884, 0.1584, 0.468], ["Hf", 0.9472, 0.482, 0.8257], ["O", 0.4822, 0.8139, 0.3519], ["O", 0.7219, 0.3632, 0.843], ["O", 0.0155, 0.3306, 0.8243], ["O", 0.2478, 0.4482, 0.6124], ["O", 0.6913, 0.7687, 0.3033], ["O", 0.0364, 0.4475, 0.6742], ["O", 0.8032, 0.0311, 0.5633], ["O", 0.7254, 0.1407, 0.3828], ["O", 0.1932, 0.9163, 0.7849], ["O", 0.1934, 0.7378, 0.3008], ["O", 0.3315, 0.5559, 0.7268], ["Ti", 0.1166, 0.1272, 0.5025], ["O", 0.3931, 0.8303, 0.8379], ["Ti", 0.0513, 0.3229, 0.6226], ["O", 0.9326, 0.7654, 0.3543], ["O", 0.7952, 0.7564, 0.603], ["O", 0.7262, 0.4047, 0.4215], ["O", 0.6864, 0.8832, 0.4141], ["Ti", 0.5831, 0.9783, 0.405], ["O", 0.9267, 0.5337, 0.3545], ["O", 0.0392, 0.1613, 0.6384], ["O", 0.001, 0.024, 0.258], ["O", 0.5275, 0.5362, 0.6573], ["O", 0.188, 0.4988, 0.2754], ["O", 0.1005, 0.722, 0.6947], ["O", 0.2689, 0.2681, 0.2534], ["Ti", 0.6187, 0.2929, 0.7703], ["Ti", 0.2077, 0.6279, 0.7019], ["Ti", 0.3589, 0.9288, 0.7867], ["O", 0.601, 0.7815, 0.7795], ["O", 0.4607, 0.5682, 0.2322], ["O", 0.9544, 0.9478, 0.7795], ["O", 0.4039, 0.8528, 0.4534], ["O", 0.9335, 0.6425, 0.7961], ["O", 0.7386, 0.5656, 0.5047], ["O", 0.9521, 0.3387, 0.44], ["O", 0.9955, 0.703, 0.5663], ["Ti", 0.8345, 0.3841, 0.6797], ["O", 0.324, 1.0, 0.6348], ["Ti", 0.7669, 0.1749, 0.5633], ["Ti", 0.4189, 0.7068, 0.7933], ["O", 0.65, 0.0341, 0.4855], ["Ti", 0.3597, 0.4044, 0.4065], ["O", 0.7909, 0.9448, 0.675], ["Ti", 0.618, 0.3439, 0.4864], ["Ti", 0.0357, 0.2416, 0.3954], ["O", 0.699, 0.3051, 0.3043], ["O", 0.6863, 0.6357, 0.4066], ["Ti", 0.047, 0.92, 0.3909], ["Ti", 0.5833, 0.7123, 0.3643], ["O", 0.4975, 0.1174, 0.7869], ["Ti", 0.5793, 0.6031, 0.482], ["O", 0.2518, 0.2465, 0.5499], ["Ti", 0.309, 0.8155, 0.3566], ["O", 0.1904, 0.5815, 0.5132], ["O", 0.7169, 0.7837, 0.5079], ["O", 0.8008, 0.52, 0.6562], ["O", 0.8269, 0.2404, 0.6333], ["O", 0.6226, 0.2533, 0.6899], ["O", 0.7917, 0.7309, 0.7236], ["Ti", 0.4597, 0.9436, 0.5248], ["Hf", 0.1533, 0.8209, 0.6191], ["O", 0.7791, 0.3375, 0.5229], ["O", 0.1919, 0.0647, 0.4518], ["Hf", 0.0054, 0.7993, 0.7473], ["O", 0.1287, 0.5617, 0.7735], ["Ti", 0.149, 0.138, 0.3026], ["Ti", 0.3576, 0.1027, 0.4062], ["O", 0.038, 0.5639, 0.895], ["O", 0.1942, 0.8566, 0.4106], ["O", 0.0014, 0.6082, 0.4624], ["O", 0.9432, 0.8034, 0.4549], ["O", 0.2002, 0.3144, 0.3473], ["O", 0.4882, 0.407, 0.4669], ["O", 0.5262, 0.3912, 0.7585], ["O", 0.3616, 0.803, 0.7344], ["Ti", 0.3203, 0.448, 0.2772], ["O", 0.4671, 0.8062, 0.5585], ["Ti", 0.3942, 0.389, 0.588], ["O", 0.1907, 0.3145, 0.4478], ["O", 0.9781, 0.3338, 0.3415], ["O", 0.8204, 0.3658, 0.7537], ["O", 0.2105, 0.6305, 0.3898], ["O", 0.4556, 0.5588, 0.5478], ["O", 0.992, 0.3169, 0.5505], ["O", 0.2315, 0.3021, 0.7547], ["O", 0.2055, 0.0273, 0.3403], ["Ti", 0.1971, 0.7428, 0.4689], ["O", 0.3339, 0.5427, 0.835], ["H", 0.7905, 0.8251, 0.2945], ["H", 0.5528, 0.6433, 0.2431], ["H", 0.0062, 0.0365, 0.218], ["H", 0.6148, 0.217, 0.2969], ["H", 0.0221, 0.0398, 0.793], ["H", 0.1112, 0.5694, 0.9187], ["H", 0.8727, 0.1608, 0.7956], ["H", 0.6749, 0.3535, 0.8781]]}, "definitions": "The barrier for holes is the channel's valence edge less the insulator's, and that for electrons is the insulator's conduction edge less the channel's. By our own rule, the glass's valence edge passes over one filled level for every 20 anions, which in oxides usually puts it 0.2 to 0.7 eV under the highest, and with nitrogen can put it further. Its conduction edge passes over up to as many empty levels that are spread over fewer than ten atoms.", "run_times": ["r²SCAN and HSE06 on the channel in our DFT code, 2 runs (3 to 12 atoms): 8 to 30 s each on 16 vCPUs (AMD EPYC, Intel Xeon).", "melt, quench and vibrations of the glass with PET-MAD, 6 runs (102 atoms): 2,514 to 2,715 s each on 4 vCPUs (AMD EPYC).", "r²SCAN relaxation of the glass in our DFT code, 6 runs (102 atoms): 183 to 696 s each on 16 vCPUs (AMD EPYC, Intel Xeon).", "levels of the glass in our DFT code, once with HSE06 and twice with dielectric-dependent PBE0, 6 runs (102 atoms): 294 to 531 s each on 16 vCPUs (AMD EPYC, Intel Xeon).", "melt and quench of the film with PET-MAD, 16 runs (126 atoms): 794 to 2,657 s each on 4 vCPUs (AMD EPYC, Intel Xeon).", "relaxation of the sheet on the film with PET-MAD and D3, 16 runs (162 atoms): 258 to 628 s each on 4 vCPUs (AMD EPYC, Intel Xeon).", "r²SCAN+rVV10 relaxation of the stack in our DFT code, 16 runs (162 atoms): 73 to 143 s each on 16 vCPUs (AMD EPYC, Intel Xeon)."]}